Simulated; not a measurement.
{"formula": "Ca5Pd6Sn", "space_group": "Immm", "property": "Mössbauer parameters", "of": {"nucleus": "119Sn"}, "method": {"name": "r²SCAN", "program": "dft", "known_error": "In our tests its isomer shifts missed 27 measured ones by 0.12 mm/s on average, and its splittings were typically a quarter off, and too large for tin(II)."}, "notes": ["The parameters are for atoms at rest. Velocities are for the γ ray of 23.87 keV. The splitting has the sign of eQVzz, for the excited level's tabulated quadrupole moment Q of −132 mb (Stone, IAEA, INDC(NDS)-0833, 2021).", "The isomer shift is against CaSnO₃ or SnO₂, from the density at the nucleus by a straight line that is fitted to the measured shifts of 27 sites. How well it ranks similar crystals hasn't been tested.", "Spin–orbit coupling is left out, which can move the gradients at and beside Sn. In our tests it moved some heavy elements' by next to nothing, and Bi's in Bi₂Se₃ by over half."], "values": {"sites": {"Sn": {"isomer_shift_mm_per_s": 1.62, "quadrupole_splitting_mm_per_s": 0.19, "Vzz_1e21_V_per_m2": -2.25, "asymmetry": 0.32, "Vzz_axis": "along c"}}}, "structure": {"cell": {"a": 4.923, "b": 6.874, "c": 14.708}, "sites": [["Ca", "2a", 0, 0, 0], ["Ca", "4i", 0, 0, 0.3321], ["Ca", "4j", 0.5, 0, 0.1663], ["Pd", "4h", 0, 0.2257, 0.5], ["Pd", "8l", 0, 0.2651, 0.1562], ["Sn", "2d", 0.5, 0, 0.5]], "relaxed_in": "r²SCAN", "starting_structure": "a calculated one from the Alexandria database"}, "ground_state": {"method": "r²SCAN", "program": "dft", "energy_above_hull_meV_per_atom": 85, "magnetic_order": "none"}, "notes_on_the_results": {"notes": ["At Sn, a coarser mesh of k-points changes the quadrupole splitting by 0.03 mm/s.", "By Löwdin's projections, Sn's valence shell holds 1.37 s and 2.89 p electrons, of which the p orbital along the axis of Vzz holds 0.97 electrons, and the two across it 0.96 each on average. These counts move charge from anions to cations, so they compare only between sites with like neighbours, and to about 0.03 electron. In our tests an imbalance of under 0.2 electron followed the gradient poorly. In a few test crystals an s electron was worth about +3.6 mm/s of shift, and a p electron −0.4."]}, "run_times": {"this_property": ["r²SCAN single point with electric field gradients, 2 runs (12 atoms): 11 s (360 k-points) and 28 s (960 k-points) on 16 vCPUs (Intel Xeon).", "r²SCAN single point (12 atoms, 360 k-points): 12 s on 16 vCPUs (AMD EPYC).", "Together these used 14 vCPU-minutes."]}}